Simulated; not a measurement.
{"formula": "C17H15NO3", "space_group": "P-1", "property": "effective masses", "method": {"name": "r²SCAN+rVV10 without spin–orbit coupling or phonons, as the bare bands' conductivity masses, averaged over each edge's carriers at 300 K", "program": "The DFT code and BoltzTraP2 26.3.1"}, "notes": ["A carrier's mass is the harmonic mean over directions.", "The distance to the next band is the least at one k-point, among the states within 0.1 eV of the edge.", "Values are capped at 50 mₑ. A heavier mass is only rough, and the interpolation's noise can make it far too light.", "Coordinates of k are in the reciprocal axes of the conventional cell.", "The remaining notes are on the crystal's structure and ground state.", "In a crystal of molecules, the gap in r²SCAN+rVV10 was typically 35 to 45% narrower than by G₀W₀ in our tests."], "caution": "Some of these results are doubtful; see the notes after them.", "structure": {"cell": {"a": 7.779, "b": 8.216, "c": 12.362, "alpha": 106.58, "beta": 89.87, "gamma": 118.26}, "sites": [["C", "2i", 0.0014, 0.0507, 0.3455], ["C", "2i", 0.0685, 0.3388, 0.5501], ["C", "2i", 0.1067, 0.7486, 0.5244], ["C", "2i", 0.1399, 0.8908, 0.6287], ["C", "2i", 0.175, 0.1376, 0.4208], ["C", "2i", 0.169, 0.4365, 0.2333], ["C", "2i", 0.1745, 0.2837, 0.148], ["C", "2i", 0.2129, 0.2851, 0.5234], ["C", "2i", 0.1958, 0.6014, 0.2116], ["C", "2i", 0.2073, 0.2974, 0.041], ["C", "2i", 0.2288, 0.6159, 0.1024], ["C", "2i", 0.2361, 0.4646, 0.0151], ["C", "2i", 0.2742, 0.4864, 0.9071], ["C", "2i", 0.2872, 0.7968, 0.9746], ["C", "2i", 0.2981, 0.6517, 0.8878], ["C", "2i", 0.314, 0.9732, 0.7163], ["C", "2i", 0.4035, 0.3816, 0.6026], ["H", "2i", -0.0233, 0.9403, 0.2648], ["H", "2i", 0.0957, 0.4529, 0.6297], ["H", "2i", 0.1433, 0.4231, 0.3174], ["H", "2i", 0.1555, 0.1558, 0.1667], ["H", "2i", 0.191, 0.7195, 0.276], ["H", "2i", 0.2165, 0.7038, 0.5038], ["H", "2i", 0.2138, 0.1826, 0.9742], ["H", "2i", 0.2848, 0.0928, 0.3998], ["H", "2i", 0.2856, 0.3724, 0.8425], ["H", "2i", 0.3052, 0.9301, 0.9644], ["H", "2i", 0.3282, 0.6759, 0.8066], ["H", "2i", 0.3858, 0.3188, 0.6717], ["H", "2i", 0.459, 0.5381, 0.6421], ["H", "2i", 0.4418, 0.0224, 0.25], ["H", "2i", 0.5164, 0.362, 0.5575], ["O", "2i", 0.2581, 0.9249, 0.1597], ["O", "2i", 0.3382, 0.0883, 0.8109], ["O", "2i", 0.4402, 0.9089, 0.685], ["N", "2i", 0.2575, 0.7811, 0.0785]], "relaxed_in": "r²SCAN+rVV10", "starting_structure": "a measured one from the Crystallography Open Database"}, "values": {"electron_mass_mₑ": 4.6, "electron_masses_by_direction_mₑ": {"at 19° from [110]": 2.9, "at 10° from a": 3.5, "normal to the ab plane": "over 50"}, "electron_density_of_states_mass_mₑ": 4.3, "effective_density_of_conduction_states_at_300_K_per_cm3": 2.2e+20, "conduction_bottom_at": "zone-boundary point k = (0, 0.5, −0.5)", "distance_to_the_next_conduction_band_eV": 0.3, "hole_mass_mₑ": 5.1, "hole_masses_by_direction_mₑ": {"along a": 1.7, "at 19° from the normal to the ac plane": "over 50", "normal to the ab plane": "over 50"}, "hole_density_of_states_mass_mₑ": 7.7, "effective_density_of_valence_states_at_300_K_per_cm3": 5.4e+20, "valence_top_at": "zone-boundary point k = (0.5, 0, −0.5)", "distance_to_the_next_valence_band_eV": 0.32}, "ground_state": {"method": "r²SCAN+rVV10", "program": "dft", "energy_above_hull_meV_per_atom": 209, "magnetic_order": "none"}, "notes_on_the_results": {"notes": ["Electrons, whose edge lies at the zone-boundary point k = (0, 0.5, −0.5): 2.88 mₑ at 19° from [110], 3.50 at 10° from a and 72 normal to the ab plane, with a harmonic mean of 4.64. Their density-of-states mass, with all bands and valleys, is 4.25 mₑ. At the edge's own wavevector, the next band lies 0.51 eV higher. Among the states within 0.1 eV of the edge, that vertical distance falls to about 0.30 eV.", "Holes, whose edge lies at the zone-boundary point k = (0.5, 0, −0.5): 1.74 mₑ along a, 82 at 19° from the normal to the ac plane and 1200 normal to the ab plane, with a harmonic mean of 5.11. Their density-of-states mass, with all bands and valleys, is 7.70 mₑ. At the edge's own wavevector, the next band lies 0.47 eV lower. Among the states within 0.1 eV of the edge, that vertical distance falls to about 0.32 eV.", "HSE06 puts the valence top at zone-boundary point k = (0.5, 0, 0), so the holes' masses may differ from these.", "The remaining notes are on the crystal's structure and ground state.", "Its volume ends 8% smaller than in the measured structure from which it began. The calculation leaves out thermal and zero-point expansion."], "on_the_method": {"known_error": "We have no test on crystals of molecules or on bands as narrow as its electrons' and holes', whose masses depend strongly on the functional, and whose real carriers often hop as small polarons."}}, "run_times": {"this_property": ["r²SCAN+rVV10 single point with band energies, 5 runs (72 atoms, 18 k-points): from 11 s (bands at 1 k-point) to 53 s (bands at 320 k-points) on 16 vCPUs, summing to 3.0 min.", "BoltzTraP2, band interpolation and Boltzmann transport (72 atoms, 4 bands, 301 irreducible k-points): 3 s on 4 vCPUs (AMD EPYC).", "Together these used 48 vCPU-minutes."]}}